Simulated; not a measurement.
{"formula": "AgSeBr4", "space_group": "C2/c", "property": "magnetic ground state among collinear orders", "method": {"name": "r²SCAN+rVV10", "program": "dft", "known_error": "On oxides and halides that come out as metals without a U in our tests, it told rightly whether a magnet has a net moment or is an antiferromagnet in 25 of 44, and gave moments to 32 of 38 that have no magnetic order. Its competing phases and elements may have used any of our builds. Put on one zero, their energies agreed within 0.13 meV per atom in nine of ten, but about one magnetic run in fifty ended in another state."}, "notes": ["The moments are spins alone, and a site's is that within a sphere whose radius is about 0.4 of its atom's shortest bond.", "A label such as Br1 counts that element's sites, in the structure's order.", "Without a U, r²SCAN+rVV10 can turn an insulating oxide or halide with moments into a metal.", "r²SCAN+rVV10 can give a metal moments that are too large, or that the real one lacks, and can choose the wrong order."], "caution": "Some of these results are doubtful; see the notes after them.", "values": {"magnetic_order": "antiferromagnetic", "kind_of_order_is_decided_in_this_method": false, "net_moment_μB_per_formula_unit": 0.0, "site_moments_μB": {"Se": [0.19, -0.19], "Br1": [0.05, -0.05]}, "list_of_orders": [{"order": "spins opposed in all of the Se–Se pairs at 4.27 Å and none at 6.19 Å", "energy_meV_per_magnetic_atom": -3.1}, {"order": "the ground state's order (spins opposed in all of the Se–Se pairs at 4.27 Å and half at 6.19 Å)", "energy_meV_per_magnetic_atom": -2.9}, {"order": "spins opposed in all of the Se–Se pairs at 4.27 Å and all at 6.19 Å", "energy_meV_per_magnetic_atom": -1.6}, {"order": "no moments", "energy_meV_per_magnetic_atom": 0}]}, "structure": {"cell": {"a": 7.818, "b": 14.643, "c": 7.032, "beta": 121.44}, "sites": [["Ag", "4e", 0, 0.183, 0.25], ["Se", "4e", 0, 0.6733, 0.25], ["Br", "8f", 0.2121, 0.1892, 0.7137], ["Br", "8f", 0.2238, 0.4434, 0.7445]], "relaxed_in": "r²SCAN+rVV10", "starting_structure": "a calculated one from the Alexandria database"}, "ground_state": {"method": "r²SCAN+rVV10", "program": "dft", "energy_above_hull_meV_per_atom": 54}, "notes_on_the_results": {"notes": ["By their coarse meshes of k-points, the list's energies can be several meV off.", "The magnetic order is undecided, since the lowest states are too close to rank with confidence. The values are for one of them. Spins are opposed in all of the Se–Se pairs at 4.28 Å and in half at 6.18 Å. The spins form alternating (111) layers, 3.5 Å apart.", "This is the lowest state found from 12 collinear starts. The list's distances and energies, per Se, are from rougher runs with fewer k-points, on the structure relaxed from parallel spins. With the two compared states relaxed and with the full k-points, this state lies 1.8 meV per Se below the state without moments. The order that is lowest in the list has no final run to set against this one, so the pattern of the opposed spins is in doubt."]}}